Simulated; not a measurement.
{"formula": "La6Ir2AsSe3", "space_group": "C2/m", "property": "Bader charges", "method": {"name": "r²SCAN+rVV10, with Bader's analysis of the density", "program": "our DFT code", "known_error": "In our tests on over 100 crystals, our DFT code's and VASP's mean charges of an element differed by 0.01 e in the median, and by about 0.3 e at most, in perchlorates, where our DFT code's match a calculation with all the electrons."}, "notes": ["Sites are numbered by element in the order of the structure's list, and are given only where an element's atoms differ by 0.05 e or more.", "A Bader charge is not an oxidation state: in a salt it's usually smaller, and in an alloy it also counts how the atoms share the space.", "Our own script averages the atoms' charges, and gives any maximum of the density on a bond between two like atoms of a non-metal or metalloid to those atoms.", "Electrons between the atoms, as in an electride, count as an atom's unless the density has a maximum there.", "The values leave out spin–orbit coupling."], "values": {"mean_charges_e": {"La": 1.59, "Ir": -1.87, "As": -1.69, "Se": -1.36}, "charges_of_unlike_sites_e": {"La1": 1.61, "La2": 1.53, "La3": 1.62}, "mean_basin_volumes_Å3": {"La": 22.5, "Ir": 33.0, "As": 33.7, "Se": 34.2}}, "structure": {"cell": {"a": 18.849, "b": 4.231, "c": 8.785, "beta": 105.6}, "sites": [["La", "4i", 0.1674, 0, 0.1056], ["La", "4i", 0.1739, 0, 0.5723], ["La", "4i", 0.4895, 0, 0.7488], ["Ir", "4i", 0.3321, 0, 0.6657], ["As", "2a", 0, 0, 0], ["Se", "2c", 0, 0, 0.5], ["Se", "4i", 0.3387, 0, 0.1629]], "relaxed_in": "r²SCAN+rVV10", "starting_structure": "a calculated one from the Alexandria database"}, "ground_state": {"method": "r²SCAN+rVV10", "program": "our DFT code", "energy_above_hull_meV_per_atom": 19, "magnetic_order": "none"}, "repeats": [{"of": "Bader's analysis", "report": ["The program critic2 divided VASP's r²SCAN+rVV10 density of our DFT code's structure among the atoms by Bader's method.", "Bader charges, in e, as each element's mean: La +1.57, Ir −1.85, As −1.67 and Se −1.35.", "Where an element's atoms differ, their charges by site are: La1 +1.59, La2 +1.51 and La3 +1.61."]}], "run_times": {"this_property": ["Our DFT code, r²SCAN+rVV10 single point with Bader charges (12 atoms, 288 k-points): 25 s on 16 vCPUs (AMD EPYC)."]}}